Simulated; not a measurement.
{"formula": "NaCaTlSn", "space_group": "F-43m", "property": "refractive index and optical absorption", "method": {"name": "r²SCAN by independent particles, moved to HSE06's gap, without excitons, local fields, phonons or spin–orbit coupling", "program": "dft", "known_error": "In our test on PbTe, whose gap spin–orbit coupling nearly closes, this method falsely made it a solar cell of 28% efficiency."}, "notes": ["Coordinates of k are in the reciprocal axes of the conventional cell.", "The remaining notes are on the crystal's structure and ground state.", "With spin–orbit coupling a gap in r²SCAN is usually too narrow, so it needn't be nearer the real one than the gap without."], "caution": "Some of these results are doubtful; see the notes after them.", "values": {"refractive_index_at_long_wavelengths": 9.39, "electronic_permittivity": 88.2, "refractive_index_at_589_nm": 0.78, "abbe_number": null, "onset_of_direct_absorption_at_1_per_μm_eV": 0.54, "onset_above_band_gap_eV": 0.18, "onset_of_direct_absorption_at_10_per_μm_eV": 0.63, "direct_absorption_at_589_nm_per_μm": 94, "efficiency_of_an_ideal_solar_cell_0.5_μm_thick_by_direct_absorption_percent": 7.4}, "structure": {"cell": {"a": 7.627}, "sites": [["Na", "4a", 0, 0, 0], ["Ca", "4b", 0.5, 0.5, 0.5], ["Tl", "4c", 0.25, 0.25, 0.25], ["Sn", "4d", 0.75, 0.75, 0.75]], "relaxed_in": "r²SCAN", "starting_structure": "a calculated one from the Alexandria database"}, "ground_state": {"method": "r²SCAN", "program": "dft", "energy_above_hull_meV_per_atom": 30, "magnetic_order": "none"}, "notes_on_the_results": {"notes": ["The value of refractive_index_at_long_wavelengths lies beyond what a crystal can have, so it's doubtful.", "Spin–orbit coupling takes much of HSE06's gap, so this spectrum, which lacks it, may be far from the real one.", "Every transition is moved up by 0.12 eV, which makes the least direct gap 0.54 eV, as in HSE06. The band gap in HSE06 is 0.36 eV, and without phonons nothing is absorbed between the two.", "The transition across r²SCAN's least direct gap, at a point near k = (0.39, 0.39, 0), is allowed: its Kane energy 2|p|²/m is 5.09 eV, as a mean over polarisations.", "Up to 8 eV, the mean ε₂, smoothed by 0.1 eV, has peaks of 244 at 0.9 eV, 8.0 at 3.8 eV and 2.7 at 6.7 eV.", "Light of 589 nm lies above the direct gap, so the index there is the real part of a complex one, which we haven't tested and which can change fast with the wavelength. The index doesn't rise from 656 nm to 486, where it is 1.01 and 0.61, so it has no Abbe number.", "Sunlight (AM1.5G) offers 67.5 mA/cm² above the band gap of 0.36 eV, of which a film 500 nm thick on a mirror, with no reflection at its front, absorbs 65.4 by direct transitions. With only the radiative loss of a perfect absorber with that gap, a film's efficiency would be 7.4%.", "Spin–orbit coupling, which is left out, leaves little or no band gap, and may move the onsets too. A solar cell's efficiency could be far from this one.", "The onsets share the error of HSE06's gap. In our tests on 27 semiconductors to which it gave under 1 eV, HSE06 missed the measured gap by 0.2 eV on average.", "The remaining notes are on the crystal's structure and ground state.", "In r²SCAN, a gap as narrow as this crystal's is often half the real one, or less.", "Spin–orbit coupling takes the ground state's density of states at the Fermi level from 0.00 to 0.03 per eV per atom."]}, "run_times": {"this_property": ["HSE06 single point with band energies, 9 runs (4 atoms, 5×5×5 k-mesh): from 8 s (bands at 5 k-points) to 22 s (bands at 11 k-points) on 16 vCPUs, summing to 2.4 min.", "r²SCAN single point with independent-particle optics (4 atoms, 7×7×7 k-mesh, 49 bands, k·p interpolation between the k-points): 20 s on 4 vCPUs (Intel Xeon).", "r²SCAN single point with independent-particle optics (4 atoms, 7×7×7 k-mesh, 1 k-point for the optics, 11 empty bands): 7 s on 4 vCPUs (Intel Xeon).", "Together these used 39 vCPU-minutes."]}}